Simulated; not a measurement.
{"formula": "LaY2Ag", "space_group": "P4/mmm", "property": "magnetic ground state among collinear orders", "method": {"name": "r²SCAN", "program": "dft", "known_error": "On metals with no moment on V to Ni or in an f shell in our tests, it told rightly whether a magnet has a net moment or is an antiferromagnet in 4 of 7, gave moments to 7 of 18 that have no magnetic order, and made weak magnets' moments several times too large. Its competing phases and elements may have used any of our builds. Put on one zero, their energies agreed within 0.13 meV per atom in nine of ten, but about one magnetic run in fifty ended in another state."}, "notes": ["The moments are spins alone, and a site's is that within a sphere whose radius is about 0.4 of its atom's shortest bond."], "caution": "Some of these results are doubtful; see the notes after them.", "structure": {"cell": {"a": 3.695, "c": 8.669}, "sites": [["La", "1a", 0, 0, 0], ["Y", "2h", 0.5, 0.5, 0.2979], ["Ag", "1b", 0, 0, 0.5]], "relaxed_in": "r²SCAN", "starting_structure": "a calculated one from the Alexandria database"}, "values": {"magnetic_order": "antiferromagnetic", "kind_of_order_is_decided_in_this_method": true, "net_moment_μB_per_formula_unit": 0.0, "site_moments_μB": {"Y": [0.28, -0.28]}, "list_of_orders": [{"order": "the ground state's order (spins opposed in all of the Y–Y pairs at 3.50 Å and all at 5.17 Å)", "energy_meV_per_magnetic_atom": -57}, {"order": "parallel spins (0.2 μB on La and 0.1 μB on Y)", "energy_meV_per_magnetic_atom": 0}, {"order": "spins opposed in all of the Y–Y pairs at 3.50 Å and none at 5.17 Å (0.2 μB on La and 0.1 μB on Y)", "energy_meV_per_magnetic_atom": 4.7}]}, "ground_state": {"method": "r²SCAN", "program": "dft", "energy_above_hull_meV_per_atom": 34}, "notes_on_the_results": {"notes": ["By their coarse meshes of k-points, the list's energies can be several meV off.", "Spins are opposed in all of the Y–Y pairs at 3.50 Å and in none at 3.70 Å. The spins form alternating (001) layers, 3.5 to 5.2 Å apart. DFT often gives a metal weak moments that the real one lacks, so this one's may not be real.", "This is the lowest state found from 22 collinear starts. The list's distances and energies, per Y, are from rougher runs with fewer k-points, on one structure close to the final one. With the two compared states relaxed and with the full k-points, this state lies 48 meV per Y below the state without moments."]}}